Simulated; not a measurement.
{"formula": "BaMg2As2", "space_group": "P-3m1", "property": "point defect", "of": {"defect": "C on As's site"}, "method": {"name": "r²SCAN+rVV10 supercell at one k-point, searched from several starting structures in PBEsol, corrected for its size, and set against HSE06's band edges", "program": "VASP 6.6.1, with our DFT code for the band edges and the permittivity, and pydefect 0.10.1 for the correction", "known_error": "Twenty-four acceptors' levels were 0.26 eV from measured ones on average, and mostly too deep; formation energies were 0.5 eV off for Schottky and Frenkel pairs, nearly all in halides, and a like calculation of neutral oxygen vacancies was 0.8 eV off."}, "notes": ["Charges from +3 to −1 were calculated, in a supercell of 50 atoms whose images lie 10.9 Å apart. There, at one mean-value k-point, away from Γ, VASP relaxed 17 defect structures with PBEsol, and then, with r²SCAN+rVV10, the best at each charge that the defect held. A relaxation stops, often at its first step in the second functional, once it is predicted to gain under 4 meV more in the first or 8 meV in the second, and that gain is counted. One that runs out of steps may have up to 50 meV left. The size correction (after Kumagai and Oba) uses a static permittivity of 13.5 to 15.6 by axis.", "Only the nearest neighbours are listed, so longer bonds may be left out.", "The remaining notes are on the crystal's structure and ground state.", "The gap in r²SCAN+rVV10 is typically 20 to 30% too narrow, by our tests."], "structure": {"cell": {"a": 4.47, "c": 7.724}, "sites": [["Ba", "1a", 0, 0, 0], ["Mg", "2d", "1/3", "2/3", 0.3772], ["As", "2d", "1/3", "2/3", 0.7265]], "relaxed_in": "r²SCAN+rVV10", "starting_structure": "a calculated one from the Materials Project"}, "values": {"host_band_gap_eV": 1.67, "stable_charges": [0, -1], "transition_levels": [{"charges": "0/-1", "above_valence_band_eV": 0.56, "below_conduction_band_eV": 1.11}], "formation_energy_with_fermi_level_at_valence_band_top_eV": {"+3": 3.56, "+2": 3.57, "+1": 2.65, "0": 2.64, "-1": 3.19}, "formation_energy_with_fermi_level_in_mid_gap_eV": 2.36, "growth_for_these_energies": {"favours_the_defect": "most", "chemical_potentials_from_elements_at_0_K_eV": {"C": -0.09, "As": -2.58}, "in_equilibrium_with": ["solid Ba₂MgAs₂ (structure by analogy)", "solid BaC₆ from the Materials Project", "solid Ba₂Mg₁₇ from the Materials Project"]}, "unpaired_electrons": {"0": 1, "-1": 0}, "capture_of_a_carrier": {"charge_before": 0, "captures": "electron", "zero_phonon_line_eV": 1.11, "relaxation_energy_eV": 0.37, "mean_phonon_energy_meV": 29, "huang_rhys_factor": 12.8, "classical_barrier_to_nonradiative_capture_eV": 0.38, "emission_peak_if_radiative_eV": 0.75, "emission_width_at_300_K_eV": 0.34}}, "ground_state": {"method": "r²SCAN+rVV10", "program": "our DFT code", "energy_above_hull_meV_per_atom": 0, "magnetic_order": "none"}, "notes_on_the_results": {"notes": ["Aligned by the mean electrostatic potential, HSE06's valence-band top lies 0.21 eV below r²SCAN+rVV10's, and its conduction-band bottom 0.11 eV above r²SCAN+rVV10's, whose gap is 1.35 eV with the supercell's settings. Unless it is said below, a deep level stays put while those edges move, so its depth changes by that edge's shift.", "No positive state was found to be stable in the gap (though the crossing (+1/0) lies only 0.01 eV inside the valence band).", "At a charge of −1, it has 4 Mg at 2.26 to 2.36 Å and 3 Ba at 3.32 to 3.38 Å, where As had 4 Mg at 2.70 Å and 3 Ba at 3.34 Å. At a charge of 0, with one unpaired electron and 67% of the atoms' spin on one C, it has 4 Mg at 2.30 to 2.36 Å, where As had 4 Mg at 2.70 Å and 3 Ba at 3.34 Å (of which 3 Ba are now 3.54 to 3.58 Å away), and lies 0.3 Å off the site.", "At a charge of 0 the defect can capture an electron from the conduction-band bottom, which frees 1.11 eV. The atoms then move, by 3.0 amu^½ Å in mass-weighted distance, and give 0.37 eV to phonons, so the emission peaks at 0.75 eV. Of that relaxation, 0.11 eV is the correction for the cell's size, mostly for the ions' polarisation beyond it. The motion and its forces are only those within the cell. By the forces that set off that motion, the phonons' mean energy is 29 meV, and so the Huang–Rhys factor is 13. That makes the band 0.24 eV wide at half its height in the cold, and 0.34 eV at 300 K. The two states' parabolas cross 0.38 eV up, which is the classical barrier to capture without light. Any error in HSE06's gap passes into these energies. Stiff modes rule the phonons' mean energy, so the Huang–Rhys factor is a lower bound. In our tests in GaN, this method's emission peaks were 0.15 to 0.9 eV too low."]}, "run_times": {"this_property": ["Our DFT code, r²SCAN single point, 2 runs (5 atoms): 5 s (75 k-points) and 10 s (375 k-points) on 4 vCPUs (AMD EPYC).", "Our DFT code, r²SCAN single point with band energies, 4 runs (5 atoms): from 6 s (75 k-points, bands at 12 k-points) to 11 s (75 k-points, bands at 68 k-points) on 4 vCPUs (AMD EPYC), summing to 33 s.", "Our DFT code, HSE06 single point with band energies (5 atoms, 144 k-points, bands at 1 k-point): 24 s on 16 vCPUs (AMD EPYC).", "Our DFT code, r²SCAN DFPT Γ-point phonons, permittivity and Born charges with their ground state (5 atoms, 144 k-points, 320-point k-mesh for the density and further k-points of its own for the field's response): 25 s on 16 vCPUs (AMD EPYC).", "pydefect, finite-size charge corrections, 28 runs: 2 to 3 s each on 4 vCPUs, summing to 61 s.", "Its runs, timed or not, include those on the perfect crystal, and any on an element, but not those behind its hull of competing phases."]}}